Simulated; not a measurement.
{"formula": "Nb3Fe8Zn", "space_group": "R3m", "property": "relaxed structure and formation energy", "method": {"name": "r²SCAN", "program": "dft", "known_error": "On magnetic metals in our tests, it missed measured formation enthalpies by 0.08 eV per atom and volumes by 2% on average. Its competing phases and elements may have used any of our builds. Put on one zero, their energies agreed within 0.13 meV per atom in nine of ten, but about one magnetic run in fifty ended in another state."}, "notes": ["A learned potential took the relaxation's first steps, and DFT finished it. No distortion of lower symmetry was looked for, except any that an order of spins or orbitals brings, so the crystal may be unstable against one.", "The hull is built from a list of measured and predicted phases of these elements, in the same method. Most of those were relaxed by a learned potential and then loosely by DFT, which in a few left the potential's cell as it was.", "In our tests the cohesive energies of 22 transition metals missed by 0.4 eV per atom on average, and a compound carries its elements' errors in proportion.", "The states at the Fermi level are averaged over about 0.1 eV.", "A label such as Nb1 counts that element's sites, in the structure's order.", "The formation energy is relative to bcc Nb, ferromagnetic bcc Fe and hcp Zn.", "Our list of phases has no other structure of this formula, so none was compared.", "r²SCAN puts the magnetic metals Cr, Fe and Co too low in energy beside many of their compounds, so one that has been made can seem unstable, most of all where that element is among its competing phases. In our tests, the formation energies of CoSb, Co₂P, Zr₂Co, HfCo₂, FeGe, FeSi and Cr₃Si lay about 0.1 to 0.2 eV per atom above measured ones, but those of Pt's alloys with Cr or Fe (CrPt₃, FePt, FePt₃ and Fe₃Pt) lay about as far below.", "r²SCAN can give a metal moments that are too large, or that the real one lacks, and can choose the wrong order."], "values": {"formation_energy_eV_per_atom": -0.011, "energy_above_hull_meV_per_atom": 39, "cohesive_energy_eV_per_atom": 4.85, "band_gap_eV": 0.0, "states_at_fermi_level_per_eV_per_atom": 0.82, "unenhanced_sommerfeld_coefficient_mJ_per_K2_per_mol_of_atoms": 1.92, "density_g_per_cm3": 8.23, "volume_Å3_per_atom": 13.29, "magnetic_order": "ferrimagnetic", "kind_of_order_is_decided_in_this_method": true, "net_moment_μB_per_formula_unit": 15.64, "dimensions_of_bonding": 3, "is_polar": true, "nearest_neighbours_Å": {"Fe–Fe": 2.4, "Nb–Fe": 2.79, "Fe–Zn": 2.81}, "neighbours": {"Nb1": "12 Fe (3 at 2.79, 3 at 2.82 and 6 at 2.85 Å), 3 Zn at 2.93 Å and 1 Nb at 3.01 Å", "Nb2": "12 Fe (3 at 2.83, 6 at 2.84 and 3 at 2.85 Å) and 4 Nb (3 at 2.99 and 1 at 3.01 Å)", "Nb3": "12 Fe (6 at 2.80, 3 at 2.85 and 3 at 2.92 Å), 1 Zn at 2.91 Å and 3 Nb at 2.99 Å", "Fe1": "6 Fe (3 at 2.40 and 3 at 2.41 Å), 3 Nb at 2.82 Å and 3 Zn at 2.83 Å [icosahedron]", "Fe2": "6 Fe (3 at 2.42 and 3 at 2.43 Å) and 6 Nb (3 at 2.83 and 3 at 2.85 Å) [icosahedron]", "Fe3": "6 Fe (5 at 2.41 and 1 at 2.42 Å), 1 Zn at 2.81 Å and 5 Nb (2 at 2.84, 2 at 2.85 and 1 at 2.92 Å) [icosahedron]", "Fe4": "6 Fe (3 at 2.40, 2 at 2.42 and 1 at 2.43 Å), 4 Nb (1 at 2.79, 2 at 2.80 and 1 at 2.85 Å) and 2 Zn at 2.84 Å [icosahedron]", "Zn": "12 Fe (3 at 2.81, 3 at 2.83 and 6 at 2.84 Å) and 4 Nb (1 at 2.91 and 3 at 2.93 Å)"}, "lowest_mixture_of_other_formulas": [{"formula": "NbFe5", "space_group": "F-43m", "share_of_atoms": 0.717, "formation_energy_eV_per_atom": -0.019, "structure_is_from": "Alexandria"}, {"formula": "Nb6Zn7", "space_group": "R-3m", "share_of_atoms": 0.155, "formation_energy_eV_per_atom": -0.204, "structure_is_from": "the Materials Project"}, {"formula": "Nb6Fe7", "space_group": "R-3m", "share_of_atoms": 0.128, "formation_energy_eV_per_atom": -0.033, "structure_is_from": "the Materials Project"}], "energy_above_that_mixture_meV_per_atom": 39}, "structure": {"cell": {"a": 4.826, "c": 23.717}, "sites": [["Nb", "3a", 0, 0, 0], ["Nb", "3a", 0, 0, 0.127], ["Nb", "3a", 0, 0, 0.5056], ["Fe", "3a", 0, 0, 0.3146], ["Fe", "3a", 0, 0, 0.8145], ["Fe", "9b", 0.1666, 0.8334, 0.3976], ["Fe", "9b", 0.1675, 0.8325, 0.8984], ["Zn", "3a", 0, 0, 0.6282]], "relaxed_in": "r²SCAN", "before_relaxation": {"source": "a calculated one from the Alexandria database", "space_group": "R3m", "cell": {"a": 4.806, "c": 23.485}, "sites": [["Nb", "3a", 0, 0, 0], ["Nb", "3a", 0, 0, 0.1267], ["Nb", "3a", 0, 0, 0.5068], ["Fe", "3a", 0, 0, 0.3151], ["Fe", "3a", 0, 0, 0.8149], ["Fe", "9b", 0.1668, 0.8332, 0.3985], ["Fe", "9b", 0.167, 0.833, 0.8985], ["Zn", "3a", 0, 0, 0.6293]]}}, "run_times": {"relaxation_and_ground_state": ["The learned potential PET-OMat, first guess at the structure, which DFT may not use (12 atoms): 8 s on 4 vCPUs (Intel Xeon).", "r²SCAN single point, 2 runs (12 atoms, spin-polarised): 44 s (64 k-points) and 71 s (196 k-points, light settings) on 4 vCPUs (AMD EPYC).", "r²SCAN relaxation, 2 runs (12 atoms, 256 k-points, spin-polarised): 29 s (7 steps) and 59 s (6 steps) on 16 vCPUs (AMD EPYC).", "r²SCAN single point, 19 runs (12 atoms, light settings): from 15 s (242 k-points) to 55 s (242 k-points, spin-polarised) on 4 vCPUs (AMD EPYC), summing to 10 min.", "r²SCAN single point, 52 runs (spin-polarised): from 13 s (24 atoms, 121 k-points, light settings) to 4.1 min (12 atoms, 242 k-points, light settings) on 16 vCPUs, summing to 38 min.", "r²SCAN single point with band energies (12 atoms, 500 k-points, bands at 154 k-points, spin-polarised): 40 s on 16 vCPUs (AMD EPYC).", "Together these used 12 vCPU-hours."]}}